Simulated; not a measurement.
{"formula": "Bi4Ti3O12", "space_group": "Pc", "property": "lattice thermal conductivity", "of": {"temperature_K": 600}, "method": {"name": "the phonons' Boltzmann equation with three-phonon, four-phonon and isotope scattering, and wave-like tunnelling between branches, on forces from r²SCAN", "program": "The DFT code, phono3py 4.13 and FourPhonon 1.3, with our own scripts for the force constants", "known_error": "In our tests near 300 K, some in PBEsol, crystals that were too anharmonic for this method or had imaginary modes came out at 0.3 to 4 times the measured value."}, "notes": ["The crystal is taken as perfectly ordered, and any mixing of its elements on one kind of site, as in a solid solution, would usually lower the conductivity, and greatly if their masses differ widely.", "An element's sites are numbered in the order in which the structure lists them.", "Wavevectors q are in the reciprocal axes of the conventional cell.", "The vibrations are calculated without spin–orbit coupling, which can shift them with such heavy atoms.", "The remaining notes are on the crystal's structure and ground state.", "With spin–orbit coupling a gap in r²SCAN is usually too narrow, so it needn't be nearer the real one than the gap without."], "caution": "Some of these results are doubtful; see the notes after them.", "values": {"conductivity_W_per_m_K": null}, "structure": {"cell": {"a": 16.789, "b": 5.41, "c": 5.464, "beta": 99.33}, "sites": [["Bi", "2a", 0, 0.227, 0], ["Bi", "2a", 0.154, 0.2712, 0.5815], ["Bi", "2a", 0.4459, 0.2464, 0.7437], ["Bi", "2a", 0.7114, 0.25, 0.8803], ["Ti", "2a", 0.3225, 0.2508, 0.2317], ["Ti", "2a", 0.5814, 0.2524, 0.3573], ["Ti", "2a", 0.8346, 0.252, 0.49], ["O", "2a", 0.0782, 0.4896, 0.8176], ["O", "2a", 0.0784, 0.01, 0.3177], ["O", "2a", 0.2183, 0.3041, 0.1861], ["O", "2a", 0.3347, 0.0352, 0.5378], ["O", "2a", 0.3584, 0.4838, 1.0006], ["O", "2a", 0.4656, 0.1856, 0.348], ["O", "2a", 0.5661, 0.4633, 0.6677], ["O", "2a", 0.6004, 0.0267, 0.1244], ["O", "2a", 0.6983, 0.3229, 0.4671], ["O", "2a", 0.8001, 0.0282, 0.2177], ["O", "2a", 0.8276, 0.4515, 0.8026], ["O", "2a", 0.9397, 0.191, 0.5527]], "relaxed_in": "r²SCAN", "starting_structure": "a calculated one from the Materials Project"}, "ground_state": {"method": "r²SCAN", "program": "dft", "energy_above_hull_meV_per_atom": 0, "magnetic_order": "none"}, "notes_on_the_results": {"notes": ["The conductivity isn't settled, since at 600 K the calculated widths of its phonons are on average 15.2% of their frequencies, counting none as over 100%, and we trust this perturbation theory only up to 8%. The fitted force constants give no imaginary phonon.", "The solution itself came to 1.24 W/(m K), as a mean over directions. That and the figures below may be far off, and count as no values. In our tests, crystals that were too anharmonic mostly came out at 0.4 to 0.9 times their measured conductivities, but CuI at 4 times. The force constants were fitted to the forces in 142 randomly displaced supercells, with Born charges found by perturbation theory with r²SCAN.", "By direction, the solution came to 0.97 W/(m K) along a, 1.40 along b and 1.37 along c.", "The heat capacity is 3.02 MJ/(m³ K). In displacements as large as classical thermal motion's, the cubic forces are 20% of the harmonic ones. The strongest bonds set that figure, which says little of a loosely held atom. Over all the modes, most of which carry little heat, the phonons' widths are on average 15.2% of their frequencies. Four-phonon collisions make 29% of the scattering of those that carry the heat.", "Half of the heat is carried by phonons below 99 cm⁻¹, and nine tenths below 591, in a spectrum that reaches 859. Half is carried by free paths of over 0.40 nm, in modes that hold 4.9% of the heat capacity. Half is carried by phonons that are faster than 1.6 km/s, and half by those that live longer than 0.41 ps. These medians follow whichever modes still carry the heat, so more scattering can raise them.", "By frequency, in steps of 100 cm⁻¹ from zero, the shares of the heat are 50, 12, 9, 9, 6, 4, 4 and 4%, with 2% above 800. By branch, counted from the lowest at each wavevector, the first 6 carry 13, 14, 6, 3, 5 and 2%, and the other 108 together 57%.", "These are the 8 modes with the largest shares of the heat on this mesh of 147 wavevectors, each with its number of equivalent wavevectors, its frequency, speed and lifetime, and their joint share: branch 2 at q = (1/3, 0, 0), ×2, 19 cm⁻¹, 2.4 km/s, 6.9 ps, 3.2%; branch 1 at q = (0, 1/7, 0), ×2, 23 cm⁻¹, 2.3 km/s, 3.8 ps, 2.3%; branch 1 at q = (1/3, 0, 0), ×2, 17 cm⁻¹, 2.2 km/s, 5.6 ps, 2.3%; branch 2 at q = (0, 0, 1/7), ×2, 24 cm⁻¹, 2.1 km/s, 4.3 ps, 2.2%; branch 5 at q = (0, 1/7, 0), ×2, 40 cm⁻¹, 2.6 km/s, 2.7 ps, 2.2%; branch 1 at q = (0, 0, 1/7), ×2, 19 cm⁻¹, 2.1 km/s, 4.1 ps, 2.0%; branch 2 at q = (0, 1/7, 0), ×2, 24 cm⁻¹, 2.2 km/s, 3.1 ps, 1.7%; branch 2 at q = (1/3, 0, −1/7), ×2, 23 cm⁻¹, 2.1 km/s, 3.2 ps, 1.6%. The modes nearest Γ also stand for the longer waves that the mesh misses, so their shares, and those of the lowest frequencies, depend on the mesh. The four-phonon rates are sampled at random, so the lifetime and share of a mode that is scattered mostly that way can be far off.", "It would be 10% higher without four-phonon scattering, the same with one isotope of each element, and the same by relaxation times, which treat every collision as resisting the flow. Tunnelling between modes gives 83% of it, or 1.0 W/(m K), which is left out of the shares of the heat above. In grains of 100 nm, whose walls scatter every phonon, it is 1.23 W/(m K), or 99% as much. That includes 1.0 W/(m K) of tunnelling, which was calculated again with the walls' scattering added to the modes' widths. Of the heat in those grains, tunnelling aside, half is carried below 106 cm⁻¹ and nine tenths below 597, and the lowest three branches carry 32%. With tunnelling, the conductivity within such a grain is 0.96 W/(m K) along a, 1.40 along b and 1.36 along c. Tunnelling isn't calculated again for the mean values without four-phonon scattering and with one isotope of each element, but is held at 1.0 W/(m K).", "By the fitted force constants, the lowest optical mode at Γ is 35 cm⁻¹, moving the atoms mostly along b, with 88% of its kinetic energy on Bi (33% on Bi2 and 29% on Bi1); and the lowest mode of the waves that double the cell, at q = (1/2, 0, 0), is 22 cm⁻¹, moving the atoms mostly along c, with 81% of its kinetic energy on Bi (29% on Bi2 and 27% on Bi1) and 11% on O. Under 40 cm⁻¹ the fit can be off by tens of cm⁻¹, and can hide a weak instability. A mode can be low because its atoms are heavy, so these shares needn't show which atom is held most loosely.", "At 600 K its phonons are strongly damped. Heat then also shifts their frequencies, which is left out, and can change the value by a third or more.", "A separate calculation of its harmonic spectrum, by frozen waves, found no imaginary mode at its own wavevectors.", "The remaining notes are on the crystal's structure and ground state.", "The ground state's band edges weren't searched for again with spin–orbit coupling, so its gap with that may be too wide.", "Without spin–orbit coupling, a wide gap in r²SCAN of an oxide of Bi is typically within about 10% of the measured edge of absorption."]}, "run_times": {"this_property": ["Drawing of randomly displaced supercells: 8 s on 4 vCPUs (AMD EPYC).", "r²SCAN single point, 146 runs: from 13 s (114 atoms, 2 k-points) to 96 s (190 atoms, 4 k-points) on 16 vCPUs, summing to 78 min.", "r²SCAN DFPT permittivity and Born charges with their ground state (38 atoms, 40 k-points, further k-points of its own for the field's response): 57 s on 16 vCPUs (AMD EPYC).", "phono3py and FourPhonon, phonon Boltzmann transport with three-phonon scattering and randomly sampled four-phonon processes, after a fit of force constants to given forces (38 atoms, 147 three-phonon q-points): 46 min on 32 vCPUs (Intel Xeon).", "Together these used 46 vCPU-hours."]}}